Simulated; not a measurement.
{"formula": "Ba4SnAt4", "space_group": "C2/m", "property": "relaxed structure and formation energy", "method": {"name": "r²SCAN+rVV10", "program": "our DFT code", "known_error": "On compounds with a large volume per atom in our tests, it missed measured formation enthalpies by 0.06 eV per atom and volumes by 1.7% on average."}, "notes": ["A learned potential took the relaxation's first steps, and DFT finished it. No distortion of lower symmetry was looked for, except any that an order of spins or orbitals brings, so the crystal may be unstable against one.", "The values with spin–orbit coupling rest on a further run, with no atom moved. All the others leave it out. In our tests on six compounds, our DFT code and VASP differed by 0.01 eV per atom on average in the coupling's effect on the formation energy.", "The hull is built from a list of measured and predicted phases of these elements, in the same method. Most of those were relaxed by a learned potential and then loosely by DFT, which in a few left the potential's cell as it was.", "A label such as Ba1 counts that element's sites, in the structure's order.", "Our list of phases has no other structure of this formula, so none was compared.", "Nearly all the compounds of At from which the hull is built are copies of like elements' compounds, so a missing competing phase is likelier than usual.", "Spin–orbit coupling, left out unless a result names it, is strong in At. In our r²SCAN tests it raised four astatides' formation energies by 0.2 eV per At atom, lowered KAtF₄'s by as much, and narrowed the astatides' gaps by up to 0.9 eV.", "Astatine has no stable isotope, so this crystal is radioactive."], "caution": "Some of these results are doubtful; see the notes after them.", "structure": {"cell": {"a": 16.653, "b": 5.122, "c": 12.107, "beta": 118.59}, "sites": [["Ba", "4i", 0.1826, 0, 0.287], ["Ba", "4i", 0.4097, 0, 0.0938], ["Sn", "2a", 0, 0, 0], ["At", "4i", 0.195, 0, 0.7885], ["At", "4i", 0.3984, 0, 0.5817]], "relaxed_in": "r²SCAN+rVV10", "before_relaxation": {"source": "a guess, made by putting other elements into another crystal's structure, with its cell estimated from like compounds, by learned potentials and a fit to DFT's volumes", "space_group": "C2/m", "cell": {"a": 17.138, "b": 5.04, "c": 12.336, "beta": 119.48}, "sites": [["Ba", "4i", 0.1783, 0, 0.2904], ["Ba", "4i", 0.4053, 0, 0.0891], ["Sn", "2a", 0, 0, 0], ["At", "4i", 0.1946, 0, 0.7813], ["At", "4i", 0.4028, 0, 0.5796]]}}, "values": {"formation_energy_eV_per_atom": -1.479, "energy_above_hull_meV_per_atom": 11, "band_gap_eV": 0.41, "gap_is_direct": false, "least_direct_gap_eV": 0.47, "density_g_per_cm3": 5.52, "volume_Å3_per_atom": 50.38, "magnetic_order": "none", "formation_energy_with_spin_orbit_eV_per_atom": -1.385, "band_gap_with_spin_orbit_eV": 0.38, "least_direct_gap_with_spin_orbit_eV": 0.45, "dimensions_of_bonding": 3, "is_polar": false, "nearest_neighbours_Å": {"Ba–Sn": 3.35, "Ba–At": 3.6}, "neighbours": {"Ba1": "1 Sn at 3.35 Å and 5 At (2 at 3.60, 2 at 3.65 and 1 at 3.66 Å)", "Ba2": "2 Sn at 3.43 Å and 4 At (1 at 3.69, 1 at 3.71 and 2 at 3.74 Å)", "Sn": "6 Ba (2 at 3.35 and 4 at 3.43 Å) [octahedron, angles 83 to 97°]", "At1": "5 Ba (2 at 3.65, 1 at 3.71 and 2 at 3.74 Å)", "At2": "4 Ba (2 at 3.60, 1 at 3.66 and 1 at 3.69 Å)"}, "lowest_mixture_of_other_formulas": [{"formula": "Ba3SnAt2", "space_group": "Fddd", "share_of_atoms": 0.667, "formation_energy_eV_per_atom": -1.326, "structure_is_by_analogy": true}, {"formula": "BaAt2", "space_group": "Pnma", "share_of_atoms": 0.333, "formation_energy_eV_per_atom": -1.819, "structure_is_by_analogy": true}], "energy_above_that_mixture_meV_per_atom": 11}, "notes_on_the_results": {"notes": ["With a gap as narrow as this crystal's, r²SCAN+rVV10 can put the wrong valley lowest, as it does in Ge.", "The formation energy is relative to bcc Ba, grey Sn and solid At₂ (a calculated form, as the solid has never been made).", "The relaxed crystal is itself among the listed phases, one built by analogy with a form of Ba₄SnI₄.", "No moments survive from a start with parallel spins.", "The band gap is indirect, from Γ to the zone-boundary point k = (1, 0, 0). The least direct gap lies at the zone-boundary point k = (1, 0, 0). Here k is in the reciprocal axes of the conventional cell.", "Spin–orbit coupling changes the gap by at most a third, and on average narrows the direct gaps by under a third of the least one, so the bands are taken not to be inverted by it.", "In r²SCAN+rVV10, a gap as narrow as this crystal's is often half the real one, or less."]}, "run_times": {"relaxation_and_ground_state": ["The learned potential PET-MAD, first guess at the structure, which DFT may not use (9 atoms): 9 s on 4 vCPUs (AMD EPYC).", "Our DFT code, r²SCAN+rVV10 single point, 2 runs (9 atoms): 57 s (30 k-points) and 2.6 min (20 k-points, spin-polarised) on 4 vCPUs (Intel Xeon).", "Our DFT code, r²SCAN+rVV10 relaxation, unconverged (9 atoms, 48 k-points, 30 steps): 9.3 min on 16 vCPUs (Intel Xeon).", "Our DFT code, r²SCAN+rVV10 relaxation, 2 runs (9 atoms, 2 steps): 38 s (48 k-points) and 76 s (108 k-points) on 16 vCPUs (Intel Xeon).", "Our DFT code, r²SCAN+rVV10 single point with band energies (9 atoms, 54 k-points, bands at 103 k-points): 44 s on 16 vCPUs (Intel Xeon).", "Our DFT code, r²SCAN+rVV10 single point with band energies (9 atoms, 54 k-points, bands at 11 k-points): 66 s on 4 vCPUs (Intel Xeon).", "Our DFT code, r²SCAN+rVV10+SOC single point with band energies, 2 runs (9 atoms, 30 k-points): 90 s (bands at 11 k-points) and 17 min (with a search for the band edges over many further k-points) on 16 vCPUs (Intel Xeon).", "Together these used 8.4 vCPU-hours."]}}